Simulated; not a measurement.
{"subject": "A step of wet etching: the Si–N bond of Si(NH₂)₂(OH)–NHSiH₃, attacked in water by HF, with 3 further water molecules", "context": "The cluster is a free molecule that stands for one site of silicon nitride, with no lattice to hold it. The etchant is met in dilute HF. Clusters and etchants are crossed systematically, so this needn't be a workable etch, and one step's rate isn't a film's etch rate.", "cluster_smiles": "N[Si:1](N)(O)[NH:2][SiH3]", "etchant_smiles": "[FH:3]", "numbered_atoms": "1 is the centre, 2 leaves it, and 3 or an atom like it attacks. Protons on N, O, S and halogens are free to move, so the names are of the starting forms.", "total_charge": 0, "method": {"search": "A learned potential (OrbMol-v2), with a correction for the solvent that we fitted to DFT, searched at random for the complexes, intermediates and saddles, with protons passing directly or by way of the other molecules. It kept only paths on which the named etchant breaks the named bond, though a water may bind the centre too, and which leave the cluster's other bonds whole. So an attack by another of the molecules, on another bond or on a capping group may be faster. Most of that search ran on a quicker network that we taught to copy the potential, which then refined the lowest. All structures are closed shells, so no path by way of radicals, or of the solid's own electrons and holes, was searched.", "structures_and_vibrations": "B3LYP-D4 in PySCF, in a C-PCM continuum of water with SMD's radii (but at least 2 Å for metals), then converged the lowest candidates, followed each saddle downhill to both its ends by relaxations in short steps, and gave the vibrations, by differences of its forces. Its basis is def2-SVP on H to F, and def2-TZVP on heavier atoms without the main groups' f functions, with diffuse functions on N, chalcogens and halogens. Every structure, vibration and energy here is from DFT or beyond. ", "energies": "Final energies are single points by PySCF, in the def2-TZVPD basis with density fitting, in SMD's continuum of water at 25 °C, with SMD18's radii for Br and I and at least 2 Å for each metal. Elements past Kr have def2's scalar-relativistic core potentials, and there is no other relativity, no spin–orbit coupling and no counterpoise correction. The second continuum is C-PCM, with 1.2 times the van der Waals radii (1.32 Å for H, and at least 2.4 Å for metals) and no surface tensions. The values in a vacuum are on the same structures. There most ions with two or more negative charges don't bind their last electrons, which only the basis holds in. CCSD(T) is a composite estimate of its basis limit in a vacuum, with ωB97M-V's solvation energy added: Hartree–Fock in quadruple zeta, MP2's correlation extrapolated from triple and quadruple zeta (both by PySCF), and Psi4's DLPNO-CCSD(T) less its local MP2 in triple zeta, with its normal cut-offs, but for a tight one on pairs and looser ones on triples. The bases are jun-cc-pV(n+d)Z for H, B to F and Al to Cl, cc-pwCVnZ for the d block, and aug-cc-pwCVnZ less its highest diffuse shell for the heavier p block, with core potentials from Cu on. The d block's outer cores and the heavier p block's d shells are correlated, and other cores are frozen. On 14 small reactions of ours, the local approximation was 0.014 eV (0.6% of their mean size) from canonical CCSD(T) on average, and at most 0.04 eV (3%), and bound every complex a little too weakly.", "charges_and_bond_orders": "Charges, Wiberg's bond orders (both in intrinsic atomic orbitals) and frontier levels are ωB97M-V's in SMD. Atoms are numbered by their lines in that point's own structure, and angles are in degrees.", "free_energies": "A free energy adds to each method's energy the zero-point and thermal terms of a rigid rotor and harmonic oscillator, with Grimme's free-rotor entropy for soft modes, at 1 mol/L. Each state is the lowest arrangement that was found for it, with no symmetry number or entropy of conformers, so values are for one bond. Changes of conformer and of hydrogen bonds, the moves of protons away from an intermediate's centre or within the reactants' and products' complexes, and a metal's uptake of water are all taken to be fast.", "barriers_and_rates": "The barrier is the largest rise in free energy along the path, from the separate reactants, their complex, or any intermediate that is reached before that rise's top. B3LYP-D4, with estimated thermal terms, judges which minima off the path are so reached. But where such a minimum seemed deep enough to raise the barrier, and its way in lay within about 30 kJ/mol of that top, ωB97M-V at 25 °C settles it for all methods. Every method's barrier is along the path that is lowest by ωB97M-V, which needn't be its own lowest. Rates are Eyring's, with no tunnelling or recrossing. The continuum is that of pure water at 25 °C at every temperature, which is a rough stand-in for a hot or concentrated bath, and its own entropy is counted in the energy. Bringing molecules together costs a gas's entropy here, so a barrier from the separate reactants probably grows too fast with temperature, by roughly 15 kJ/mol in 100 K, and these rates give no reliable activation energy."}, "known_errors": "These calculations missed their check against measurements, in every method. On 31 measured rates of molecules in water, ωB97M-V's barriers are 13 kJ/mol (17%) off on average, which is over a hundredfold in rate. It orders 49 of 53 clearly different pairs of molecules' rates rightly, but its differences are about as far off as the measured ones are large. Against 19 etch rates of Si, Ge and their compounds, each taken as one site's barrier, it's 27 kJ/mol (30%) off, and orders only 16 of 21 clear pairs rightly, so it doesn't predict selectivities. Its 22 activation energies are 30 kJ/mol (51%) too low on average. No molecule tested an oxidation, fluoride's attack on Si, or any bond of Si or Ge but Si–O, and nothing tested HfO₂, ZrO₂, a low-k film or any III–V compound but AlN. For Si–N bonds, ωB97M-V's barriers are 38 kJ/mol (40%) too low on average against six etch rates of silicon nitride, and they wrongly make it faster than silica in dilute HF. In our own tests, three new searches in place of the one, with an earlier and less thorough way of following them up, moved 102 barriers by 4 kJ/mol (6%) on average, 13 of them by over 10, and by at most 26. Converging and vibrating the structures again in a triple-zeta basis on every atom moved 21 smaller cases' barriers by 1.2 kJ/mol (1.4%) on average, and by at most 4. The forces leave out the grid's response. Adding it, on a finer grid, moved 34 structures' free energies by 0.3 kJ/mol on average (0.4% of a typical barrier), and by at most 3.", "separate_reactants": {"about": "The zero of every level is the cluster alone at 1 mol/L, and the etchant together with its waters at 1 mol/L, each in the continuum.", "cluster": {"centre": "Si2", "centre's_charge": 1.8, "centre's_neighbours": [{"atoms": "Si2–N5", "group": "NH(Si), which leaves", "length_ang": 1.723, "bond_order": 0.75, "charge": -1.21, "hydrogen_bonds_accepted": 0}, {"atoms": "Si2–N1", "group": "NH₂", "length_ang": 1.705, "bond_order": 0.84, "charge": -1.05, "hydrogen_bonds_accepted": 0, "angle_from_the_leaving_atom": 107}, {"atoms": "Si2–N3", "group": "NH₂", "length_ang": 1.713, "bond_order": 0.81, "charge": -1.06, "hydrogen_bonds_accepted": 0, "angle_from_the_leaving_atom": 121}, {"atoms": "Si2–O4", "group": "OH", "length_ang": 1.667, "bond_order": 0.7, "charge": -0.92, "hydrogen_bonds_accepted": 0, "angle_from_the_leaving_atom": 100}], "highest_filled_eV": -9.376, "lowest_empty_eV": 0.776}, "etchant_with_its_waters": {"molecules": "HF + 3 H₂O", "highest_filled_eV": -11.694}}, "mechanism": "associative: the centre takes a new group, and the bond breaks afterwards", "lowest_path_found": [{"point": "the reactants' complex", "molecules": "Si₂H₁₀N₃O⁺ + F⁻ + 3 H₂O", "free_energy_at_25_C_kJ_per_mol": {"ωB97M-V": -4.0, "PBE0-D3(BJ)": -11.2, "r²SCAN-D4": -12.0, "LC-ωPBE-D3(BJ)": -8.2, "CCSD(T)": 0.9, "ωB97M-V in C-PCM": -1.2}, "energy_without_thermal_terms_by_ωB97M-V_kJ_per_mol": -65.5, "centre": "Si2", "centre's_charge": 1.82, "centre's_neighbours": [{"atoms": "Si2–N5", "group": "NH(Si), which leaves", "length_ang": 1.697, "bond_order": 0.82, "charge": -1.2, "hydrogen_bonds_accepted": 0}, {"atoms": "Si2–N1", "group": "NH₂", "length_ang": 1.692, "bond_order": 0.87, "charge": -1.05, "hydrogen_bonds_accepted": 0, "angle_from_the_leaving_atom": 111}, {"atoms": "Si2–N3", "group": "NH₃", "length_ang": 1.832, "bond_order": 0.55, "charge": -0.81, "hydrogen_bonds_accepted": 0, "angle_from_the_leaving_atom": 111}, {"atoms": "Si2–O4", "group": "OH", "length_ang": 1.62, "bond_order": 0.81, "charge": -0.94, "hydrogen_bonds_accepted": 0, "angle_from_the_leaving_atom": 106}]}, {"point": "saddle 1", "what": "Between the two ends of its descents, Si2–O9 forms.", "unstable_mode_per_cm": "136i", "that_mode_mostly_changes": ["Si2–O9"], "free_energy_at_25_C_kJ_per_mol": {"ωB97M-V": 17.2, "PBE0-D3(BJ)": 22.1, "r²SCAN-D4": 14.7, "LC-ωPBE-D3(BJ)": 17.2, "CCSD(T)": 26.9, "ωB97M-V in C-PCM": 20.0}, "energy_without_thermal_terms_by_ωB97M-V_kJ_per_mol": -49.4, "centre": "Si2", "centre's_charge": 1.78, "centre's_neighbours": [{"atoms": "Si2–N5", "group": "NH(Si), which leaves", "length_ang": 1.715, "bond_order": 0.77, "charge": -1.2, "hydrogen_bonds_accepted": 0}, {"atoms": "Si2–N1", "group": "NH₂", "length_ang": 1.7, "bond_order": 0.85, "charge": -1.04, "hydrogen_bonds_accepted": 0, "angle_from_the_leaving_atom": 120}, {"atoms": "Si2–N3", "group": "NH₃", "length_ang": 1.885, "bond_order": 0.51, "charge": -0.77, "hydrogen_bonds_accepted": 0, "angle_from_the_leaving_atom": 98}, {"atoms": "Si2–O4", "group": "OH", "length_ang": 1.64, "bond_order": 0.77, "charge": -0.94, "hydrogen_bonds_accepted": 0, "angle_from_the_leaving_atom": 117}, {"atoms": "Si2–O9", "group": "OH₂", "length_ang": 2.358, "bond_order": 0.19, "charge": -0.74, "hydrogen_bonds_accepted": 0, "angle_from_the_leaving_atom": 83}]}, {"point": "intermediate 1", "what": "an adduct", "molecules": "Si₂H₁₂N₃O₂⁺ + F⁻ + 2 H₂O", "free_energy_at_25_C_kJ_per_mol": {"ωB97M-V": -1.2, "PBE0-D3(BJ)": -1.5, "r²SCAN-D4": -8.8, "LC-ωPBE-D3(BJ)": -4.2, "CCSD(T)": 3.7, "ωB97M-V in C-PCM": 1.5}, "energy_without_thermal_terms_by_ωB97M-V_kJ_per_mol": -73.7, "centre": "Si2", "centre's_charge": 1.76, "centre's_neighbours": [{"atoms": "Si2–N5", "group": "NH(Si), which leaves", "length_ang": 1.735, "bond_order": 0.74, "charge": -1.19, "hydrogen_bonds_accepted": 0}, {"atoms": "Si2–N1", "group": "NH₂", "length_ang": 1.716, "bond_order": 0.82, "charge": -1.05, "hydrogen_bonds_accepted": 0, "angle_from_the_leaving_atom": 123}, {"atoms": "Si2–N3", "group": "NH₃", "length_ang": 1.971, "bond_order": 0.44, "charge": -0.76, "hydrogen_bonds_accepted": 0, "angle_from_the_leaving_atom": 91}, {"atoms": "Si2–O4", "group": "OH", "length_ang": 1.673, "bond_order": 0.71, "charge": -0.94, "hydrogen_bonds_accepted": 0, "angle_from_the_leaving_atom": 117}, {"atoms": "Si2–O9", "group": "OH₂", "length_ang": 1.884, "bond_order": 0.42, "charge": -0.72, "hydrogen_bonds_accepted": 0, "angle_from_the_leaving_atom": 89}]}, {"point": "saddle 2", "what": "Between the two ends of its descents, H23 moves from O9 to F7.", "unstable_mode_per_cm": "78i", "that_mode_mostly_changes": ["O9–H23", "F7–H23"], "free_energy_at_25_C_kJ_per_mol": {"ωB97M-V": -7.2, "PBE0-D3(BJ)": -7.9, "r²SCAN-D4": -14.6, "LC-ωPBE-D3(BJ)": -11.4, "CCSD(T)": -3.7, "ωB97M-V in C-PCM": 0.6}, "energy_without_thermal_terms_by_ωB97M-V_kJ_per_mol": -72.5, "note": "By ωB97M-V, with the thermal terms, it lies under a neighbouring minimum, and so is no barrier from that side.", "centre": "Si2", "centre's_charge": 1.76, "centre's_neighbours": [{"atoms": "Si2–N5", "group": "NH(Si), which leaves", "length_ang": 1.735, "bond_order": 0.76, "charge": -1.18, "hydrogen_bonds_accepted": 0}, {"atoms": "Si2–N1", "group": "NH₂", "length_ang": 1.744, "bond_order": 0.76, "charge": -1.02, "hydrogen_bonds_accepted": 1, "angle_from_the_leaving_atom": 124}, {"atoms": "Si2–N3", "group": "NH₃", "length_ang": 2.001, "bond_order": 0.41, "charge": -0.76, "hydrogen_bonds_accepted": 0, "angle_from_the_leaving_atom": 90}, {"atoms": "Si2–O4", "group": "OH", "length_ang": 1.68, "bond_order": 0.7, "charge": -0.92, "hydrogen_bonds_accepted": 0, "angle_from_the_leaving_atom": 118}, {"atoms": "Si2–O9", "group": "OH₂", "length_ang": 1.808, "bond_order": 0.49, "charge": -0.79, "hydrogen_bonds_accepted": 0, "angle_from_the_leaving_atom": 92}], "other_changing_bonds": [{"atoms": "F7–H23", "length_ang": 1.13, "bond_order": 0.42}, {"atoms": "O9–H23", "length_ang": 1.217, "bond_order": 0.41}]}, {"point": "intermediate 2", "what": "an adduct", "molecules": "Si₂H₁₁N₃O₂ + HF + 2 H₂O", "free_energy_at_25_C_kJ_per_mol": {"ωB97M-V": -8.0, "PBE0-D3(BJ)": -10.9, "r²SCAN-D4": -15.5, "LC-ωPBE-D3(BJ)": -12.2, "CCSD(T)": -5.3, "ωB97M-V in C-PCM": -6.4}, "energy_without_thermal_terms_by_ωB97M-V_kJ_per_mol": -77.6, "centre": "Si2", "centre's_charge": 1.77, "centre's_neighbours": [{"atoms": "Si2–N5", "group": "NH(Si), which leaves", "length_ang": 1.738, "bond_order": 0.75, "charge": -1.19, "hydrogen_bonds_accepted": 0}, {"atoms": "Si2–N1", "group": "NH₂", "length_ang": 1.752, "bond_order": 0.74, "charge": -1.01, "hydrogen_bonds_accepted": 1, "angle_from_the_leaving_atom": 120}, {"atoms": "Si2–N3", "group": "NH₃", "length_ang": 2.024, "bond_order": 0.4, "charge": -0.77, "hydrogen_bonds_accepted": 0, "angle_from_the_leaving_atom": 89}, {"atoms": "Si2–O4", "group": "OH", "length_ang": 1.683, "bond_order": 0.7, "charge": -0.92, "hydrogen_bonds_accepted": 0, "angle_from_the_leaving_atom": 119}, {"atoms": "Si2–O9", "group": "OH", "length_ang": 1.772, "bond_order": 0.53, "charge": -0.83, "hydrogen_bonds_accepted": 1, "angle_from_the_leaving_atom": 93}]}, {"point": "saddle 3", "what": "Between the two ends of its descents, H14 moves from O10 to N3, H16 moves from F7 to O8 and H25 moves from O8 to O10.", "unstable_mode_per_cm": "776i", "that_mode_mostly_changes": ["O8–H25", "O10–H25"], "free_energy_at_25_C_kJ_per_mol": {"ωB97M-V": 15.4, "PBE0-D3(BJ)": 5.0, "r²SCAN-D4": -6.2, "LC-ωPBE-D3(BJ)": 7.6, "CCSD(T)": 26.4, "ωB97M-V in C-PCM": 22.6}, "energy_without_thermal_terms_by_ωB97M-V_kJ_per_mol": -51.9, "centre": "Si2", "centre's_charge": 1.77, "centre's_neighbours": [{"atoms": "Si2–N5", "group": "NH(Si), which leaves", "length_ang": 1.736, "bond_order": 0.76, "charge": -1.18, "hydrogen_bonds_accepted": 0}, {"atoms": "Si2–N1", "group": "NH₃", "length_ang": 2.074, "bond_order": 0.36, "charge": -0.77, "hydrogen_bonds_accepted": 0, "angle_from_the_leaving_atom": 87}, {"atoms": "Si2–N3", "group": "NH₂", "length_ang": 1.783, "bond_order": 0.66, "charge": -0.97, "hydrogen_bonds_accepted": 1, "angle_from_the_leaving_atom": 121}, {"atoms": "Si2–O4", "group": "OH", "length_ang": 1.728, "bond_order": 0.61, "charge": -0.95, "hydrogen_bonds_accepted": 0, "angle_from_the_leaving_atom": 93}, {"atoms": "Si2–O9", "group": "OH", "length_ang": 1.68, "bond_order": 0.71, "charge": -0.95, "hydrogen_bonds_accepted": 0, "angle_from_the_leaving_atom": 122}], "other_changing_bonds": [{"atoms": "N3–H14", "length_ang": 1.528, "bond_order": 0.25}, {"atoms": "F7–H16", "length_ang": 1.359, "bond_order": 0.24}, {"atoms": "O8–H16", "length_ang": 1.06, "bond_order": 0.6}, {"atoms": "O8–H25", "length_ang": 1.212, "bond_order": 0.42}, {"atoms": "O10–H14", "length_ang": 1.072, "bond_order": 0.59}, {"atoms": "O10–H25", "length_ang": 1.206, "bond_order": 0.42}]}, {"point": "intermediate 3", "what": "an adduct", "molecules": "Si₂H₁₂N₃O₂⁺ + F⁻ + 2 H₂O", "free_energy_at_25_C_kJ_per_mol": {"ωB97M-V": -47.8, "PBE0-D3(BJ)": -48.9, "r²SCAN-D4": -55.9, "LC-ωPBE-D3(BJ)": -52.9, "CCSD(T)": -44.3, "ωB97M-V in C-PCM": -38.1}, "energy_without_thermal_terms_by_ωB97M-V_kJ_per_mol": -124.7, "centre": "Si2", "centre's_charge": 1.79, "centre's_neighbours": [{"atoms": "Si2–N5", "group": "NH(Si), which leaves", "length_ang": 1.735, "bond_order": 0.76, "charge": -1.19, "hydrogen_bonds_accepted": 0}, {"atoms": "Si2–N1", "group": "NH₃", "length_ang": 1.969, "bond_order": 0.43, "charge": -0.76, "hydrogen_bonds_accepted": 0, "angle_from_the_leaving_atom": 91}, {"atoms": "Si2–N3", "group": "NH₃", "length_ang": 1.962, "bond_order": 0.46, "charge": -0.77, "hydrogen_bonds_accepted": 0, "angle_from_the_leaving_atom": 92}, {"atoms": "Si2–O4", "group": "OH", "length_ang": 1.676, "bond_order": 0.7, "charge": -0.92, "hydrogen_bonds_accepted": 0, "angle_from_the_leaving_atom": 120}, {"atoms": "Si2–O9", "group": "OH", "length_ang": 1.649, "bond_order": 0.76, "charge": -0.95, "hydrogen_bonds_accepted": 0, "angle_from_the_leaving_atom": 121}]}, {"point": "saddle 4", "what": "Between the two ends of its descents, Si2–F7 forms.", "unstable_mode_per_cm": "116i", "that_mode_mostly_changes": ["Si2–F7"], "free_energy_at_25_C_kJ_per_mol": {"ωB97M-V": -11.9, "PBE0-D3(BJ)": -6.8, "r²SCAN-D4": -17.8, "LC-ωPBE-D3(BJ)": -13.0, "CCSD(T)": -4.2, "ωB97M-V in C-PCM": -4.7}, "energy_without_thermal_terms_by_ωB97M-V_kJ_per_mol": -88.0, "centre": "Si2", "centre's_charge": 1.8, "centre's_neighbours": [{"atoms": "Si2–N5", "group": "NH(Si), which leaves", "length_ang": 1.733, "bond_order": 0.72, "charge": -1.2, "hydrogen_bonds_accepted": 0}, {"atoms": "Si2–N1", "group": "NH₃", "length_ang": 1.964, "bond_order": 0.44, "charge": -0.76, "hydrogen_bonds_accepted": 0, "angle_from_the_leaving_atom": 98}, {"atoms": "Si2–N3", "group": "NH₃", "length_ang": 1.973, "bond_order": 0.44, "charge": -0.75, "hydrogen_bonds_accepted": 0, "angle_from_the_leaving_atom": 98}, {"atoms": "Si2–O4", "group": "OH", "length_ang": 1.694, "bond_order": 0.68, "charge": -0.94, "hydrogen_bonds_accepted": 0, "angle_from_the_leaving_atom": 102}, {"atoms": "Si2–F7", "group": "F", "length_ang": 2.507, "bond_order": 0.13, "charge": -0.69, "hydrogen_bonds_accepted": 2, "angle_from_the_leaving_atom": 174}, {"atoms": "Si2–O9", "group": "OH", "length_ang": 1.684, "bond_order": 0.69, "charge": -0.93, "hydrogen_bonds_accepted": 0, "angle_from_the_leaving_atom": 102}]}, {"point": "intermediate 4", "what": "an adduct", "molecules": "Si₂H₁₂N₃O₂F + 2 H₂O", "free_energy_at_25_C_kJ_per_mol": {"ωB97M-V": -65.8, "PBE0-D3(BJ)": -57.9, "r²SCAN-D4": -67.6, "LC-ωPBE-D3(BJ)": -67.7, "CCSD(T)": -63.5, "ωB97M-V in C-PCM": -59.0}, "energy_without_thermal_terms_by_ωB97M-V_kJ_per_mol": -138.0, "centre": "Si2", "centre's_charge": 1.8, "centre's_neighbours": [{"atoms": "Si2–N5", "group": "NH(Si), which leaves", "length_ang": 1.783, "bond_order": 0.64, "charge": -1.2, "hydrogen_bonds_accepted": 0}, {"atoms": "Si2–N1", "group": "NH₃", "length_ang": 1.982, "bond_order": 0.42, "charge": -0.75, "hydrogen_bonds_accepted": 0, "angle_from_the_leaving_atom": 93}, {"atoms": "Si2–N3", "group": "NH₃", "length_ang": 1.983, "bond_order": 0.42, "charge": -0.75, "hydrogen_bonds_accepted": 0, "angle_from_the_leaving_atom": 93}, {"atoms": "Si2–O4", "group": "OH", "length_ang": 1.738, "bond_order": 0.6, "charge": -0.94, "hydrogen_bonds_accepted": 0, "angle_from_the_leaving_atom": 91}, {"atoms": "Si2–F7", "group": "F", "length_ang": 1.741, "bond_order": 0.48, "charge": -0.66, "hydrogen_bonds_accepted": 0, "angle_from_the_leaving_atom": 179}, {"atoms": "Si2–O9", "group": "OH", "length_ang": 1.779, "bond_order": 0.54, "charge": -0.86, "hydrogen_bonds_accepted": 2, "angle_from_the_leaving_atom": 90}]}, {"point": "saddle 5", "what": "Between the two ends of its descents, H21 moves from O8 to N5.", "unstable_mode_per_cm": "867i", "that_mode_mostly_changes": ["O8–H21", "N5–H21"], "free_energy_at_25_C_kJ_per_mol": {"ωB97M-V": -22.2, "PBE0-D3(BJ)": -24.0, "r²SCAN-D4": -36.1, "LC-ωPBE-D3(BJ)": -28.3, "CCSD(T)": -16.0, "ωB97M-V in C-PCM": -14.4}, "energy_without_thermal_terms_by_ωB97M-V_kJ_per_mol": -96.1, "note": "By ωB97M-V, with the thermal terms, it lies under a neighbouring minimum, and so is no barrier from that side.", "centre": "Si2", "centre's_charge": 1.8, "centre's_neighbours": [{"atoms": "Si2–N5", "group": "NH₂(Si), which leaves", "length_ang": 1.901, "bond_order": 0.51, "charge": -1.03, "hydrogen_bonds_accepted": 0}, {"atoms": "Si2–N1", "group": "NH₃", "length_ang": 1.966, "bond_order": 0.45, "charge": -0.77, "hydrogen_bonds_accepted": 0, "angle_from_the_leaving_atom": 90}, {"atoms": "Si2–N3", "group": "NH₃", "length_ang": 1.987, "bond_order": 0.44, "charge": -0.76, "hydrogen_bonds_accepted": 0, "angle_from_the_leaving_atom": 87}, {"atoms": "Si2–O4", "group": "OH", "length_ang": 1.73, "bond_order": 0.62, "charge": -0.95, "hydrogen_bonds_accepted": 0, "angle_from_the_leaving_atom": 91}, {"atoms": "Si2–F7", "group": "F", "length_ang": 1.721, "bond_order": 0.49, "charge": -0.65, "hydrogen_bonds_accepted": 0, "angle_from_the_leaving_atom": 172}, {"atoms": "Si2–O9", "group": "OH", "length_ang": 1.739, "bond_order": 0.59, "charge": -0.93, "hydrogen_bonds_accepted": 0, "angle_from_the_leaving_atom": 92}], "other_changing_bonds": [{"atoms": "N5–H21", "length_ang": 1.225, "bond_order": 0.5}, {"atoms": "O8–H21", "length_ang": 1.301, "bond_order": 0.36}]}, {"point": "intermediate 5", "what": "an adduct", "molecules": "Si₂H₁₃N₃O₂F⁺ + OH⁻ + H₂O", "free_energy_at_25_C_kJ_per_mol": {"ωB97M-V": -18.7, "PBE0-D3(BJ)": -17.9, "r²SCAN-D4": -30.8, "LC-ωPBE-D3(BJ)": -23.1, "CCSD(T)": -13.6, "ωB97M-V in C-PCM": -7.0}, "energy_without_thermal_terms_by_ωB97M-V_kJ_per_mol": -104.4, "centre": "Si2", "centre's_charge": 1.81, "centre's_neighbours": [{"atoms": "Si2–N5", "group": "NH₂(Si), which leaves", "length_ang": 1.986, "bond_order": 0.45, "charge": -0.96, "hydrogen_bonds_accepted": 0}, {"atoms": "Si2–N1", "group": "NH₃", "length_ang": 1.971, "bond_order": 0.44, "charge": -0.75, "hydrogen_bonds_accepted": 0, "angle_from_the_leaving_atom": 88}, {"atoms": "Si2–N3", "group": "NH₃", "length_ang": 1.938, "bond_order": 0.47, "charge": -0.77, "hydrogen_bonds_accepted": 0, "angle_from_the_leaving_atom": 89}, {"atoms": "Si2–O4", "group": "OH", "length_ang": 1.723, "bond_order": 0.62, "charge": -0.96, "hydrogen_bonds_accepted": 0, "angle_from_the_leaving_atom": 174}, {"atoms": "Si2–F7", "group": "F", "length_ang": 1.717, "bond_order": 0.47, "charge": -0.64, "hydrogen_bonds_accepted": 0, "angle_from_the_leaving_atom": 85}, {"atoms": "Si2–O9", "group": "OH", "length_ang": 1.708, "bond_order": 0.64, "charge": -0.97, "hydrogen_bonds_accepted": 0, "angle_from_the_leaving_atom": 91}]}, {"point": "saddle 6", "what": "Between the two ends of its descents, H24 moves from O9 to O10.", "unstable_mode_per_cm": "858i", "that_mode_mostly_changes": ["O10–H24", "O9–H24"], "free_energy_at_25_C_kJ_per_mol": {"ωB97M-V": -13.5, "PBE0-D3(BJ)": -13.4, "r²SCAN-D4": -28.9, "LC-ωPBE-D3(BJ)": -19.3, "CCSD(T)": -6.6, "ωB97M-V in C-PCM": 1.7}, "energy_without_thermal_terms_by_ωB97M-V_kJ_per_mol": -86.0, "centre": "Si2", "centre's_charge": 1.8, "centre's_neighbours": [{"atoms": "Si2–N5", "group": "NH₂(Si), which leaves", "length_ang": 1.976, "bond_order": 0.44, "charge": -0.94, "hydrogen_bonds_accepted": 0}, {"atoms": "Si2–N1", "group": "NH₃", "length_ang": 2.019, "bond_order": 0.41, "charge": -0.75, "hydrogen_bonds_accepted": 0, "angle_from_the_leaving_atom": 86}, {"atoms": "Si2–N3", "group": "NH₃", "length_ang": 1.963, "bond_order": 0.45, "charge": -0.75, "hydrogen_bonds_accepted": 0, "angle_from_the_leaving_atom": 171}, {"atoms": "Si2–O4", "group": "OH", "length_ang": 1.728, "bond_order": 0.61, "charge": -0.93, "hydrogen_bonds_accepted": 0, "angle_from_the_leaving_atom": 94}, {"atoms": "Si2–F7", "group": "F", "length_ang": 1.727, "bond_order": 0.48, "charge": -0.66, "hydrogen_bonds_accepted": 0, "angle_from_the_leaving_atom": 87}, {"atoms": "Si2–O9", "group": "OH", "length_ang": 1.672, "bond_order": 0.71, "charge": -1.02, "hydrogen_bonds_accepted": 1, "angle_from_the_leaving_atom": 93}], "other_changing_bonds": [{"atoms": "O9–H24", "length_ang": 1.184, "bond_order": 0.46}, {"atoms": "O10–H24", "length_ang": 1.244, "bond_order": 0.41}]}, {"point": "intermediate 6", "what": "an adduct", "molecules": "Si₂H₁₂N₃O₂F + 2 H₂O", "free_energy_at_25_C_kJ_per_mol": {"ωB97M-V": -14.4, "PBE0-D3(BJ)": -10.8, "r²SCAN-D4": -24.6, "LC-ωPBE-D3(BJ)": -17.4, "CCSD(T)": -7.5, "ωB97M-V in C-PCM": 4.7}, "energy_without_thermal_terms_by_ωB97M-V_kJ_per_mol": -94.8, "centre": "Si2", "centre's_charge": 1.8, "centre's_neighbours": [{"atoms": "Si2–N5", "group": "NH₂(Si), which leaves", "length_ang": 2.13, "bond_order": 0.34, "charge": -0.93, "hydrogen_bonds_accepted": 0}, {"atoms": "Si2–N1", "group": "NH₃", "length_ang": 1.975, "bond_order": 0.43, "charge": -0.76, "hydrogen_bonds_accepted": 0, "angle_from_the_leaving_atom": 85}, {"atoms": "Si2–N3", "group": "NH₃", "length_ang": 1.974, "bond_order": 0.43, "charge": -0.76, "hydrogen_bonds_accepted": 0, "angle_from_the_leaving_atom": 86}, {"atoms": "Si2–O4", "group": "OH", "length_ang": 1.728, "bond_order": 0.62, "charge": -0.96, "hydrogen_bonds_accepted": 0, "angle_from_the_leaving_atom": 171}, {"atoms": "Si2–F7", "group": "F", "length_ang": 1.723, "bond_order": 0.47, "charge": -0.64, "hydrogen_bonds_accepted": 0, "angle_from_the_leaving_atom": 83}, {"atoms": "Si2–O9", "group": "O", "length_ang": 1.642, "bond_order": 0.8, "charge": -1.11, "hydrogen_bonds_accepted": 2, "angle_from_the_leaving_atom": 89}]}, {"point": "saddle 7", "what": "Between the two ends of its descents, Si2–N5 breaks.", "unstable_mode_per_cm": "103i", "that_mode_mostly_changes": ["Si2–N5"], "free_energy_at_25_C_kJ_per_mol": {"ωB97M-V": -15.6, "PBE0-D3(BJ)": -10.6, "r²SCAN-D4": -25.5, "LC-ωPBE-D3(BJ)": -14.7, "CCSD(T)": -9.5, "ωB97M-V in C-PCM": -1.1}, "energy_without_thermal_terms_by_ωB97M-V_kJ_per_mol": -88.2, "note": "By ωB97M-V, with the thermal terms, it lies under a neighbouring minimum, and so is no barrier from that side.", "centre": "Si2", "centre's_charge": 1.83, "centre's_neighbours": [{"atoms": "Si2–N5", "group": "NH₂(Si), which leaves", "length_ang": 2.511, "bond_order": 0.18, "charge": -0.98, "hydrogen_bonds_accepted": 0}, {"atoms": "Si2–N1", "group": "NH₃", "length_ang": 1.964, "bond_order": 0.44, "charge": -0.75, "hydrogen_bonds_accepted": 0, "angle_from_the_leaving_atom": 83}, {"atoms": "Si2–N3", "group": "NH₃", "length_ang": 1.966, "bond_order": 0.44, "charge": -0.75, "hydrogen_bonds_accepted": 0, "angle_from_the_leaving_atom": 85}, {"atoms": "Si2–O4", "group": "OH", "length_ang": 1.699, "bond_order": 0.65, "charge": -0.95, "hydrogen_bonds_accepted": 0, "angle_from_the_leaving_atom": 171}, {"atoms": "Si2–F7", "group": "F", "length_ang": 1.691, "bond_order": 0.51, "charge": -0.63, "hydrogen_bonds_accepted": 0, "angle_from_the_leaving_atom": 78}, {"atoms": "Si2–O9", "group": "O", "length_ang": 1.619, "bond_order": 0.87, "charge": -1.1, "hydrogen_bonds_accepted": 2, "angle_from_the_leaving_atom": 83}]}, {"point": "the products' complex", "molecules": "SiH₉N₂O₃F + SiH₅N + H₂O", "free_energy_at_25_C_kJ_per_mol": {"ωB97M-V": -90.8, "PBE0-D3(BJ)": -79.6, "r²SCAN-D4": -94.6, "LC-ωPBE-D3(BJ)": -87.0, "CCSD(T)": -87.6, "ωB97M-V in C-PCM": -84.6}, "energy_without_thermal_terms_by_ωB97M-V_kJ_per_mol": -167.9, "centre": "Si2", "centre's_charge": 1.85, "centre's_neighbours": [{"atoms": "Si2–N5", "group": "NH₂(Si), which leaves", "length_ang": 3.921, "bond_order": 0, "charge": -1.02, "hydrogen_bonds_accepted": 1}, {"atoms": "Si2–N1", "group": "NH₃", "length_ang": 1.981, "bond_order": 0.41, "charge": -0.75, "hydrogen_bonds_accepted": 0}, {"atoms": "Si2–N3", "group": "NH₃", "length_ang": 1.964, "bond_order": 0.43, "charge": -0.76, "hydrogen_bonds_accepted": 0}, {"atoms": "Si2–O4", "group": "OH", "length_ang": 1.737, "bond_order": 0.59, "charge": -0.97, "hydrogen_bonds_accepted": 0}, {"atoms": "Si2–F7", "group": "F", "length_ang": 1.723, "bond_order": 0.48, "charge": -0.64, "hydrogen_bonds_accepted": 0}, {"atoms": "Si2–O8", "group": "OH", "length_ang": 1.745, "bond_order": 0.57, "charge": -0.94, "hydrogen_bonds_accepted": 1}, {"atoms": "Si2–O9", "group": "OH", "length_ang": 1.751, "bond_order": 0.59, "charge": -0.97, "hydrogen_bonds_accepted": 0}]}], "another_path": {"mechanism": "associative: the centre takes a new group, and the bond breaks afterwards", "points": ["the reactants' complex", {"point": "saddle 8", "what": "Between the two ends of its descents, Si2–O9 forms and H24 moves from O9 to F7.", "unstable_mode_per_cm": "122i", "that_mode_mostly_changes": ["Si2–O9"], "free_energy_at_25_C_kJ_per_mol": {"ωB97M-V": 28.9, "PBE0-D3(BJ)": 30.5, "r²SCAN-D4": 23.3, "LC-ωPBE-D3(BJ)": 28.7, "CCSD(T)": 38.5, "ωB97M-V in C-PCM": 34.0}, "energy_without_thermal_terms_by_ωB97M-V_kJ_per_mol": -49.4, "centre": "Si2", "centre's_charge": 1.79, "centre's_neighbours": [{"atoms": "Si2–N5", "group": "NH(Si), which leaves", "length_ang": 1.708, "bond_order": 0.8, "charge": -1.19, "hydrogen_bonds_accepted": 0}, {"atoms": "Si2–N1", "group": "NH₂", "length_ang": 1.725, "bond_order": 0.79, "charge": -1.02, "hydrogen_bonds_accepted": 1, "angle_from_the_leaving_atom": 121}, {"atoms": "Si2–N3", "group": "NH₃", "length_ang": 1.875, "bond_order": 0.53, "charge": -0.78, "hydrogen_bonds_accepted": 0, "angle_from_the_leaving_atom": 101}, {"atoms": "Si2–O4", "group": "OH", "length_ang": 1.63, "bond_order": 0.79, "charge": -0.94, "hydrogen_bonds_accepted": 0, "angle_from_the_leaving_atom": 116}, {"atoms": "Si2–O9", "group": "OH₂", "length_ang": 2.413, "bond_order": 0.17, "charge": -0.75, "hydrogen_bonds_accepted": 0, "angle_from_the_leaving_atom": 85}]}, "intermediate 2", "saddle 3", "intermediate 3", "saddle 4", "intermediate 4", "saddle 5", "intermediate 5", "saddle 6", "intermediate 6", "saddle 7", "the products' complex"]}, "net_reaction": {"about": "That bond's reaction with the neutral reagent, between separate molecules in the continuum with no explicit water, each at 1 mol/L but for water, which is pure. Against eight measured equilibria, ωB97M-V's net reactions are 28 kJ/mol (109%) too favourable for the four in which HF replaces a borate's OH, and 6 (47%) off on average for the rest. Against the NBS tables (Wagman et al., J. Phys. Chem. Ref. Data 11, Suppl. 2, 1982), ωB97M-V in SMD hydrates a lone HF 14 kJ/mol (43%) too weakly, and a water 4 kJ/mol (16%) too strongly, which by itself makes the side with HF too high.", "smiles": "F + N[Si](N)(O)N[SiH3] >> N[SiH3] + N[Si](N)(O)F", "free_energy_at_25_C_kJ_per_mol": {"ωB97M-V": -82.7, "PBE0-D3(BJ)": -78.6, "r²SCAN-D4": -87.0, "LC-ωPBE-D3(BJ)": -78.6, "CCSD(T)": -80.7, "ωB97M-V in C-PCM": -83.0}, "energy_without_thermal_terms_by_ωB97M-V_kJ_per_mol": -74.8}, "other_saddles_or_held_points": {"about": "These are the structures' own B3LYP-D4 energies, with no thermal terms, above the reactants' complex. None is on the paths above.", "list": [{"between": ["intermediate 5", "an adduct"], "is_a_saddle": true, "energy_kJ_per_mol": 6.5, "changing_bonds_ang": ["N–H 1.26", "O–H 1.25"]}, {"between": ["the products' complex", "an adduct"], "is_a_saddle": true, "energy_kJ_per_mol": 15.9, "changing_bonds_ang": ["Si–N 2.58"]}, {"between": ["the products' complex", "intermediate 5"], "is_a_saddle": true, "energy_kJ_per_mol": 22.2, "changing_bonds_ang": ["Si–N 3.01"]}]}, "starts_in_the_search": 9606, "series": ["Si–NHSiH₃, with NH₂ or OH on the centre, in which what changes is the number of OH groups on the centre", "Si(NH₂)₂(OH)–NHSiH₃ with each etchant"], "structures_ang": {"the separate cluster": ["N -0.468 0.579 2.081", "Si -0.015 0.574 0.437", "N 1.290 1.677 0.331", "O -1.118 1.071 -0.710", "N 0.180 -1.072 -0.034", "Si -0.251 -1.839 -1.521", "H -0.494 1.441 2.620", "H -1.112 -0.114 2.453", "H 1.650 1.953 -0.581", "H 2.042 1.643 1.017", "H -1.260 2.024 -0.802", "H 0.674 -1.667 0.631", "H -1.722 -1.955 -1.709", "H 0.326 -3.207 -1.509", "H 0.279 -1.109 -2.703"], "the reactants' complex": ["N 1.991 1.808 1.004", "Si 0.623 0.815 0.920", "N -0.050 1.236 -0.731", "O 0.737 -0.801 0.890", "N -0.483 1.187 2.153", "Si -1.588 0.129 2.980", "F 1.560 -2.003 -1.148", "O -2.251 -0.450 -1.250", "O -0.806 -2.630 -2.014", "O 1.848 0.160 -2.559", "H 2.613 1.923 0.206", "H 2.493 1.926 1.882", "H -0.917 0.684 -0.944", "H 0.638 0.993 -1.484", "H 1.097 -1.301 0.082", "H -0.499 2.160 2.462", "H -2.350 -0.700 2.015", "H -0.895 -0.791 3.919", "H -2.523 0.982 3.753", "H -1.080 -3.441 -1.559", "H -2.798 -0.192 -2.007", "H -1.773 -1.270 -1.543", "H 1.824 -0.709 -2.071", "H 0.118 -2.442 -1.683", "H -0.279 2.231 -0.833", "H 2.749 0.496 -2.442"], "saddle 1": ["N -2.338 -1.029 -0.961", "Si -0.809 -0.714 -0.287", "N -0.969 -1.806 1.240", "O 0.492 -1.530 -0.863", "N -0.507 0.768 0.521", "Si -0.965 2.387 0.136", "F 1.997 0.197 -2.037", "O 1.589 -0.846 2.259", "O -0.525 0.615 -2.215", "O 3.088 0.440 0.323", "H -2.701 -0.507 -1.752", "H -3.089 -1.394 -0.380", "H -1.050 -2.804 1.014", "H -1.763 -1.567 1.844", "H 1.157 -0.973 -1.356", "H 0.076 0.678 1.355", "H 0.008 3.117 -0.719", "H -2.286 2.411 -0.537", "H -1.065 3.141 1.415", "H 2.175 -1.067 2.997", "H -0.104 -1.688 1.799", "H 2.165 -0.414 1.580", "H -0.853 0.216 -3.036", "H 0.474 0.591 -2.287", "H 3.123 1.384 0.536", "H 2.681 0.393 -0.587"], "intermediate 1": ["N -0.340 0.604 1.803", "Si -0.250 -0.779 0.792", "N -0.547 -1.946 2.352", "O 1.212 -1.568 0.588", "N -1.625 -1.451 -0.026", "Si -2.264 -1.020 -1.571", "F 2.295 -0.248 -1.522", "O 0.390 2.903 -0.477", "O 0.070 0.304 -0.717", "O 2.989 2.225 -0.967", "H -0.276 1.557 1.459", "H -0.628 0.573 2.776", "H 0.178 -1.809 3.064", "H -0.510 -2.938 2.095", "H 1.787 -1.227 -0.131", "H -2.158 -2.173 0.455", "H -2.674 0.405 -1.675", "H -1.347 -1.304 -2.706", "H -3.484 -1.851 -1.767", "H 0.015 3.432 -1.197", "H -1.449 -1.794 2.815", "H 1.355 2.808 -0.692", "H 0.987 0.097 -1.170", "H 0.046 1.303 -0.623", "H 2.811 1.278 -1.219", "H 3.421 2.620 -1.739"], "saddle 2": ["N 0.474 0.723 1.489", "Si 0.128 -0.638 0.454", "N 0.125 -1.818 2.071", "O 1.426 -1.582 -0.042", "N -1.478 -1.167 0.062", "Si -2.304 -1.025 -1.448", "F 2.384 0.692 -1.894", "O -1.126 2.716 -0.920", "O 0.223 0.374 -1.041", "O 3.206 1.365 0.715", "H 0.174 1.641 1.166", "H 0.311 0.657 2.493", "H 1.003 -1.742 2.593", "H 0.031 -2.804 1.811", "H 1.903 -1.275 -0.826", "H -1.977 -1.728 0.750", "H -2.666 0.372 -1.804", "H -1.538 -1.585 -2.592", "H -3.568 -1.798 -1.321", "H -1.929 2.640 -1.460", "H -0.630 -1.613 2.733", "H -0.641 3.464 -1.305", "H 1.325 0.573 -1.517", "H -0.267 1.236 -1.023", "H 3.087 1.187 -0.239", "H 2.324 1.134 1.094"], "intermediate 2": ["N 0.911 0.862 1.284", "Si 0.532 -0.673 0.527", "N 0.164 -1.409 2.377", "O 1.688 -1.893 0.453", "N -1.110 -1.047 0.101", "Si -1.771 -1.122 -1.492", "F 2.651 -1.007 -2.434", "O 0.015 2.422 -1.759", "O 0.910 -0.088 -1.102", "O -1.213 2.574 0.698", "H 1.603 1.433 0.799", "H 1.107 0.896 2.283", "H 1.003 -1.394 2.965", "H -0.137 -2.387 2.334", "H 2.217 -1.920 -0.358", "H -1.744 -1.378 0.826", "H -1.880 0.196 -2.167", "H -1.019 -2.023 -2.405", "H -3.149 -1.667 -1.356", "H -0.508 2.587 -0.936", "H -0.563 -0.898 2.886", "H -0.649 2.316 -2.458", "H 1.883 -0.570 -1.883", "H 0.610 0.819 -1.363", "H -0.488 1.963 1.018", "H -1.065 3.411 1.163"], "saddle 3": ["N -2.382 -0.520 -0.467", "Si -0.329 -0.229 -0.542", "N -0.249 -1.326 0.861", "O 1.380 0.019 -0.602", "N -0.379 -0.853 -2.162", "Si 0.966 -0.885 -3.243", "F 1.556 2.513 0.484", "O 1.427 1.860 2.810", "O -0.758 1.354 -0.176", "O -0.200 0.086 3.043", "H -2.758 -0.267 0.451", "H -2.684 -1.479 -0.659", "H -0.990 -2.020 0.970", "H -0.251 -0.490 2.141", "H 1.667 0.888 -0.256", "H 1.514 2.155 1.795", "H 1.541 0.453 -3.541", "H 2.082 -1.769 -2.815", "H 0.453 -1.434 -4.531", "H 0.644 -1.819 0.916", "H 2.294 1.526 3.091", "H -1.075 0.486 3.174", "H -1.247 -1.223 -2.543", "H 0.021 1.921 0.029", "H 0.612 0.970 2.920", "H -2.855 0.082 -1.146"], "intermediate 3": ["N -0.194 -2.906 -0.731", "Si 0.249 -1.077 -0.153", "N 0.799 0.734 0.362", "O 1.844 -1.586 -0.205", "N -0.679 -1.289 1.297", "Si -1.001 -0.329 2.701", "F -0.580 1.881 -2.353", "O 1.991 1.999 -2.049", "O -0.455 -0.556 -1.551", "O -1.370 2.715 -0.033", "H -1.200 -3.048 -0.861", "H 0.133 -3.628 -0.081", "H 0.012 1.402 0.448", "H 1.404 1.146 -0.371", "H 2.540 -0.960 0.040", "H 2.271 2.917 -1.919", "H 0.253 0.220 3.282", "H -1.888 0.833 2.424", "H -1.663 -1.202 3.699", "H 1.337 0.780 1.233", "H 1.014 2.046 -2.246", "H -2.248 2.345 0.140", "H -1.166 -2.183 1.358", "H -0.497 0.405 -1.826", "H -1.152 2.448 -0.970", "H 0.245 -3.106 -1.635"], "saddle 4": ["N -0.213 1.657 1.079", "Si -0.155 -0.234 0.551", "N -0.400 -1.947 -0.396", "O -1.726 -0.406 1.162", "N 0.819 -0.818 1.859", "Si 2.525 -1.030 1.884", "F -1.698 0.388 -1.325", "O 0.003 -0.008 -3.216", "O 1.010 0.208 -0.582", "O -1.938 2.937 -1.062", "H 0.726 2.062 1.110", "H -0.765 2.233 0.425", "H 0.474 -2.335 -0.764", "H -1.040 -1.835 -1.188", "H -2.374 -0.192 0.472", "H -0.114 -0.903 -3.568", "H 3.006 -1.957 0.823", "H 3.277 0.242 1.707", "H 2.896 -1.604 3.203", "H -0.809 -2.650 0.225", "H -0.766 0.133 -2.596", "H -1.391 3.364 -1.738", "H 0.325 -1.068 2.714", "H 0.833 0.029 -1.527", "H -1.879 1.960 -1.258", "H -0.629 1.775 2.007"], "intermediate 4": ["N 0.875 -2.020 -0.315", "Si 0.878 -0.038 -0.269", "N 1.000 1.937 -0.405", "O 2.121 -0.050 0.946", "N -0.382 0.031 0.990", "Si -0.194 0.089 2.686", "F 2.083 -0.102 -1.524", "O -2.148 2.030 -1.465", "O -0.370 -0.027 -1.536", "O -2.255 -1.982 -1.377", "H -0.050 -2.395 -0.546", "H 1.134 -2.400 0.598", "H 1.285 2.343 0.489", "H 0.100 2.359 -0.654", "H 3.015 -0.080 0.580", "H -2.589 1.955 -0.606", "H 0.484 -1.101 3.277", "H 0.558 1.277 3.186", "H -1.553 0.154 3.297", "H 1.681 2.245 -1.104", "H -1.540 1.249 -1.502", "H -2.716 -1.831 -0.539", "H -1.345 0.049 0.664", "H 0.007 -0.059 -2.427", "H -1.613 -1.231 -1.447", "H 1.535 -2.402 -0.998"], "saddle 5": ["N 1.477 -0.536 -0.796", "Si -0.464 -0.475 -1.102", "N -0.259 1.500 -1.165", "O -2.161 -0.318 -1.400", "N -0.753 -0.286 0.768", "Si -1.227 -1.744 1.655", "F -0.084 -0.450 -2.780", "O 1.371 0.566 1.830", "O -0.418 -2.210 -0.992", "O 1.926 2.730 0.486", "H 1.813 -1.485 -0.972", "H 1.755 -0.282 0.166", "H -1.120 1.951 -0.844", "H -0.129 1.798 -2.135", "H -2.374 -0.306 -2.343", "H 1.365 0.478 2.793", "H -0.060 -2.633 1.821", "H -2.372 -2.460 1.053", "H -1.647 -1.283 3.006", "H 0.512 1.922 -0.619", "H 0.242 0.145 1.339", "H 1.742 1.959 1.111", "H -1.458 0.441 0.929", "H -1.238 -2.613 -1.305", "H 1.567 3.512 0.930", "H 1.995 0.077 -1.432"], "intermediate 5": ["N 2.449 0.607 0.251", "Si 0.761 -0.183 0.896", "N -0.886 -1.072 1.398", "O 1.476 -0.447 2.441", "N 0.055 -0.027 -0.955", "Si 0.540 -1.246 -2.172", "F 1.366 -1.707 0.386", "O -2.619 -0.142 -0.555", "O 0.163 1.368 1.290", "O -2.213 2.304 0.118", "H 2.398 1.145 -0.619", "H 2.803 1.253 0.962", "H -0.758 -2.084 1.478", "H -1.674 -0.902 0.731", "H 1.278 0.271 3.057", "H -3.151 -0.406 -1.318", "H -0.023 -0.802 -3.472", "H -0.051 -2.547 -1.808", "H 2.012 -1.300 -2.284", "H -1.193 -0.741 2.316", "H 0.250 0.918 -1.305", "H -2.030 2.826 -0.676", "H -1.019 -0.055 -0.897", "H -2.463 1.370 -0.222", "H -0.643 1.706 0.840", "H 3.172 -0.106 0.116"], "saddle 6": ["N 0.269 1.704 -0.573", "Si 0.643 -0.113 0.224", "N 1.391 0.844 1.766", "O 1.106 -1.660 0.841", "N 0.018 -0.848 -1.500", "Si 0.106 -2.632 -1.679", "F 2.191 0.080 -0.516", "O -1.456 1.732 2.625", "O -0.896 -0.133 0.876", "O -2.634 -0.178 -0.815", "H -0.614 1.707 -1.093", "H -0.986 -0.565 -1.575", "H 2.156 1.483 1.527", "H 1.774 0.170 2.435", "H 2.032 -1.878 0.669", "H -1.747 2.507 2.123", "H -0.767 -3.259 -0.672", "H 1.510 -3.075 -1.596", "H -0.415 -2.940 -3.035", "H 0.677 1.385 2.271", "H 0.163 2.431 0.140", "H -2.943 0.726 -0.966", "H 0.508 -0.399 -2.283", "H -1.783 -0.128 0.091", "H -1.302 1.014 1.932", "H 0.999 2.026 -1.215"], "intermediate 6": ["N -0.735 0.581 1.983", "Si -0.829 -0.473 0.317", "N -0.557 -1.673 -1.227", "O -2.425 -1.055 0.637", "N 1.237 -0.004 0.104", "Si 2.466 -1.029 0.904", "F -0.215 -1.775 1.263", "O -0.334 3.105 0.222", "O -1.181 0.832 -0.616", "O -0.128 0.846 -2.955", "H -0.444 1.551 1.807", "H -0.120 0.192 2.704", "H -0.285 -1.151 -2.070", "H 0.130 -2.417 -1.079", "H -3.071 -0.483 0.202", "H 0.540 3.235 -0.172", "H 3.811 -0.480 0.598", "H 2.364 -2.395 0.356", "H 2.242 -0.978 2.362", "H -1.442 -2.139 -1.444", "H 1.327 0.974 0.402", "H -0.837 0.975 -3.601", "H 1.409 0.045 -0.906", "H -0.666 2.207 -0.154", "H -0.586 0.882 -2.034", "H -1.670 0.628 2.396"], "saddle 7": ["N -0.666 0.560 1.991", "Si -0.632 -0.715 0.498", "N -0.106 -1.960 -0.930", "O -1.854 -1.720 1.116", "N 1.403 0.590 -0.183", "Si 2.971 -0.002 0.327", "F 0.584 -1.478 1.392", "O -1.961 2.678 0.186", "O -1.366 0.286 -0.541", "O -0.338 0.797 -2.862", "H -1.216 1.396 1.754", "H 0.260 0.883 2.283", "H -0.896 -2.109 -1.564", "H 0.666 -1.626 -1.512", "H -2.718 -1.514 0.734", "H -2.926 2.750 0.183", "H 4.099 0.795 -0.229", "H 3.118 -1.396 -0.148", "H 3.039 0.071 1.803", "H 0.173 -2.876 -0.568", "H 1.180 1.527 0.161", "H -0.454 0.005 -3.405", "H 1.260 0.628 -1.197", "H -1.759 1.729 -0.140", "H -0.765 0.569 -1.965", "H -1.094 0.133 2.817"], "the products' complex": ["N 0.750 2.477 0.444", "Si 1.274 0.567 0.433", "N 1.648 -1.359 0.337", "O 2.359 0.797 1.769", "N -2.382 -0.807 0.084", "Si -2.760 0.122 -1.335", "F 0.178 0.359 -0.880", "O -0.047 0.239 1.524", "O 2.567 0.913 -0.695", "O -0.754 -3.000 -0.516", "H -0.156 2.620 -0.009", "H 0.667 2.838 1.398", "H 0.841 -1.907 -0.003", "H 1.890 -1.729 1.259", "H 3.257 1.009 1.481", "H 1.428 3.068 -0.044", "H -1.999 -0.349 -2.518", "H -2.530 1.583 -1.184", "H -4.205 -0.091 -1.617", "H 2.438 -1.566 -0.279", "H -1.413 -2.269 -0.348", "H 0.230 0.233 2.449", "H -1.613 -0.440 0.664", "H 2.279 0.861 -1.616", "H -3.178 -1.037 0.680", "H -0.768 -3.130 -1.476"], "saddle 8": ["N 0.046 1.112 1.098", "Si -0.487 -0.208 0.124", "N -0.512 -1.478 1.502", "O 0.623 -0.983 -0.785", "N -2.100 -0.313 -0.430", "Si -2.838 0.125 -1.936", "F 2.247 0.654 -1.838", "O 2.306 -1.417 2.194", "O -0.216 1.406 -1.650", "O 2.887 0.921 0.747", "H -0.165 2.056 0.781", "H -0.135 1.051 2.101", "H -0.777 -2.409 1.162", "H -1.140 -1.258 2.284", "H 1.326 -0.430 -1.246", "H -2.760 -0.691 0.252", "H -4.185 -0.504 -1.930", "H -3.032 1.587 -2.113", "H -2.081 -0.393 -3.099", "H 2.755 -2.200 1.842", "H 0.457 -1.561 1.882", "H 2.629 -0.667 1.639", "H -0.381 2.347 -1.492", "H 0.762 1.313 -1.834", "H 1.947 1.118 0.981", "H 2.825 0.824 -0.236"]}, "run_times": ["search by a learned potential (OrbMol-v2) plus a model of solvation (26 atoms): 681 s on 32 vCPUs (Intel Xeon).", "convergence of saddles, with the descents to their ends, by B3LYP-D4 in C-PCM water, in PySCF, 11 runs (26 atoms): 276 to 880 s each on 8 vCPUs (AMD EPYC, Intel Xeon).", "relaxation of the lowest candidates by B3LYP-D4 in C-PCM water, in PySCF, 9 runs (26 atoms): 50 to 556 s each on 8 vCPUs (AMD EPYC, Intel Xeon).", "vibrations by B3LYP-D4 in C-PCM water, in PySCF, 17 runs (15 to 26 atoms): 123 to 992 s each on 16 vCPUs (AMD EPYC, Intel Xeon).", "search by a learned potential (OrbMol-v2) plus a model of solvation, 2 runs (11 to 15 atoms): 139 to 238 s each on 16 vCPUs (AMD EPYC).", "relaxation of the lowest candidates by B3LYP-D4 in C-PCM water, in PySCF, 5 runs (2 to 15 atoms): 12 to 186 s each on 4 vCPUs (AMD EPYC).", "vibrations by B3LYP-D4 in C-PCM water, in PySCF, 4 runs (2 to 11 atoms): 7 to 113 s each on 4 vCPUs (AMD EPYC).", "search by a learned potential (OrbMol-v2) plus a model of solvation, 3 runs (2 to 10 atoms): 11 to 41 s each on 4 vCPUs (AMD EPYC).", "def2-TZVPD single points in PySCF, in four functionals in SMD water, and in ωB97M-V also in C-PCM and a vacuum, 21 runs (2 to 26 atoms): 11 to 862 s each on 4 vCPUs (AMD EPYC, Intel Xeon)."]}